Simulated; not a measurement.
{"material": "amorphous SiO₂/largely crystalline HfO₂ with an oxide layer of 50% Y and 50% Zr", "family": "dipole layers between amorphous silica and largely crystalline hafnia", "design": {"dopant": "Y", "codopant": "Zr", "share": 50}, "added_cations_1e14_per_cm2": {"Y": 3.63, "Zr": 3.63}, "method": "Learned potentials made this structure. NEP89 quenched the two films, and PET-MAD relaxed them, and then, with every mass set to 25 u, melted the middle of the stack at 5000 K, held it at 3200 K for 4.5 ps, cooled it to 1400 K in 9 ps and then to 100 K, and relaxed it. r²SCAN at 500 eV (PAW, Γ point, dipole correction) then relaxed it for up to 12 steps, towards 0.12 eV/Å. Atoms tagged 0 stayed where the potentials put them, and those tagged 2 moved as one body. The undoped stacks' and crystalline oxides' values were calculated beforehand in the DFT code, with the same PAW files. A threshold shift is the vacuum step of a blank, which is the same stack with a layer of HfO₂, less this stack's.", "check_against_measurements": "This method missed its check: for six elements, differences between mean shifts were 0.32 V off, where 0.25 was allowed and predicting no change gives 0.44. That supports a large change's direction, and not its size. The other quantities are unchecked. Measured with Y alone, in other stacks: −0.14 V for 0.1 nm of its oxide, and −0.22 V for 0.7 nm (Zheng et al., IEEE Transactions on Electron Devices, 2022). No measured shift was compared for Zr.", "limits": "There is no silicon channel, gate metal or fixed charge, and the layer was put at the interface by hand. The potentials have no explicit long-range electrostatics. PET-MAD's energies favour large dipoles more than r²SCAN's do, so it probably exaggerates differences between layers. The slab's free faces can set its gap. The melt's height is fixed by an assumed volume for each oxide, which the added thickness mostly repeats.", "note": "This is one small glass. Its step scatters from glass to glass by 0.6 to 1.2 V, depending on the layer, so only the mean of many is a prediction. A state's shares are as the DFT code divides it among the atoms, and another division would give other shares.", "zero_of_the_shifts": "The blank only adds HfO₂ to HfO₂, which should shift nothing, yet its vacuum step lies 0.26 ± 0.05 V from that of the stack with no layer, for an unknown cause. So the zero of these shifts is unsure by about that much, and those from the blank were mostly more negative than the measured ones.", "threshold_shift_of_all_cells_V": {"mean": -0.286, "standard_error": 0.068, "cells": 128, "mean_from_the_stack_with_no_layer": -0.021}, "r2SCAN": {"vacuum_step_hafnia_less_silica_eV": -1.424, "slab_gap_eV": 3.982, "highest_filled_state_shares": {"O": 0.95, "Si": 0.01, "Hf": 0.03, "Y": 0.01, "Zr": 0.01}, "lowest_empty_state_shares": {"O": 0.4, "Si": 0.0, "Hf": 0.57, "Y": 0.01, "Zr": 0.02}, "threshold_shift_V": 0.676, "largest_force_left_eV_per_angstrom": 0.093, "dopants": {"Y": {"effective_coordination_number": 5.31, "oxygen_bond_angstrom": 2.264, "share_of_its_oxygens_on_Si": 0.43, "share_of_its_oxygens_on_Hf": 0.52}, "Zr": {"effective_coordination_number": 5.04, "oxygen_bond_angstrom": 2.07, "share_of_its_oxygens_on_Si": 0.33, "share_of_its_oxygens_on_Hf": 0.62}}, "Si_O_Si_bridges": 40, "oxygens_on_one_Si": 15, "O_O_bonds": 0}, "structure_from_the_learned_potentials": {"cell_angstrom": [10.5, 10.5, 29.0], "elements": "O Si Si O Si Si O O O O O O O O Si Si O Si O O Si O Si O O O O O O O O O Si Si Si Si O Si O O O O O O O O O Si Si Si O O Si O Si Si Si O O Si O Si O O O O O O O O Si O O O O Hf O Hf Hf O O Hf O O Hf O O O O O O O O O Hf O O O O Hf Hf O Hf Hf Hf O O Hf O Hf O O Hf Hf Hf O Hf O Hf Hf O Hf O O O O O O O O O O O O Hf O O Hf O O Hf Hf O O O Y Y Y O O O O O O O Zr Zr Y O O O O O Zr O Zr", "tags": "0011110101001001111010101000011110000011100111111000010001011110000010012121122121112112222211121212122112222122222112121111111221211112222112121111111111111111111111", "positions_angstrom": [[3.792, 8.636, 7.673], [7.759, 6.128, 5.94], [9.933, 1.186, 9.456], [5.047, 10.141, 12.04], [0.05, 8.671, 8.939], [1.361, 8.523, 11.762], [2.529, 9.743, 5.744], [3.909, 4.978, 9.811], [0.84, 8.974, 7.547], [9.51, 7.502, 8.716], [9.82, 1.981, 8.076], [0.315, 0.647, 6.056], [1.009, 8.294, 10.172], [5.934, 2.507, 5.65], [5.158, 8.145, 8.414], [5.156, 1.104, 16.047], [5.414, 4.555, 14.668], [3.165, 1.235, 9.06], [1.664, 4.419, 11.308], [5.305, 6.587, 8.032], [7.954, 6.766, 14.424], [7.894, 6.068, 7.551], [5.617, 3.255, 11.498], [7.062, 10.428, 5.604], [6.056, 2.988, 9.928], [6.581, 5.103, 5.492], [7.075, 1.338, 7.802], [5.059, 8.904, 5.366], [7.426, 7.683, 5.531], [4.954, 8.498, 9.973], [3.012, 8.564, 11.84], [6.634, 0.516, 10.189], [5.425, 5.55, 13.363], [0.003, 4.905, 6.079], [1.467, 10.311, 6.829], [2.9, 5.617, 5.873], [6.392, 8.9, 7.672], [5.436, 4.038, 5.957], [4.0, 3.186, 11.686], [4.233, 10.391, 15.576], [7.927, 5.796, 15.772], [0.161, 3.307, 5.926], [8.515, 2.015, 5.753], [6.052, 4.69, 12.104], [0.756, 9.9, 12.283], [10.096, 1.841, 10.842], [2.609, 2.642, 9.6], [6.428, 0.47, 11.83], [6.094, 1.585, 9.07], [7.073, 1.446, 6.183], [10.377, 5.223, 7.678], [4.625, 1.343, 8.381], [3.629, 8.592, 6.037], [9.125, 5.271, 10.011], [6.535, 8.962, 6.033], [9.963, 1.967, 6.456], [4.356, 5.309, 8.297], [6.546, 6.716, 13.636], [9.2, 5.596, 5.358], [2.969, 3.878, 10.613], [3.223, 0.078, 10.187], [4.061, 9.425, 10.988], [9.804, 10.118, 9.282], [1.372, 5.433, 5.405], [4.016, 4.548, 5.286], [2.956, 5.472, 7.498], [5.168, 4.098, 7.572], [2.117, 0.875, 7.902], [9.183, 6.026, 13.695], [3.246, 7.139, 5.465], [9.157, 5.873, 8.531], [7.56, 10.3, 12.723], [4.25, 7.364, 23.714], [7.865, 3.948, 20.037], [0.753, 10.178, 23.669], [5.932, 10.109, 19.528], [9.754, 9.048, 18.144], [0.752, 3.558, 22.179], [4.253, 8.81, 22.192], [9.742, 6.348, 17.89], [6.004, 4.973, 21.698], [2.524, 5.188, 19.573], [0.742, 6.316, 20.017], [6.25, 2.017, 12.324], [4.251, 3.557, 22.181], [0.806, 0.982, 19.826], [4.254, 3.775, 20.05], [6.004, 10.223, 21.708], [0.751, 4.923, 23.654], [7.75, 10.177, 23.669], [7.754, 4.924, 23.654], [2.502, 4.972, 21.698], [7.666, 6.42, 19.5], [9.618, 1.46, 18.03], [2.533, 10.292, 19.578], [7.749, 2.12, 23.71], [3.941, 6.126, 13.213], [7.749, 7.364, 23.713], [0.428, 3.398, 16.573], [6.001, 6.22, 23.284], [7.704, 1.577, 17.41], [4.25, 2.118, 23.712], [0.752, 8.811, 22.194], [0.835, 2.432, 18.384], [6.439, 4.501, 16.329], [2.503, 2.443, 21.897], [9.502, 7.697, 21.903], [7.752, 8.811, 22.193], [9.501, 10.223, 21.713], [6.108, 5.116, 19.548], [6.001, 7.696, 21.901], [2.501, 10.224, 21.71], [9.501, 6.218, 23.284], [9.5, 0.976, 23.293], [2.501, 6.219, 23.284], [2.435, 1.18, 17.787], [9.374, 5.325, 19.66], [0.752, 2.12, 23.709], [9.427, 10.442, 19.564], [6.001, 0.972, 23.291], [2.473, 9.064, 17.838], [2.314, 10.318, 15.961], [2.326, 6.449, 18.006], [4.231, 1.011, 19.789], [0.608, 3.809, 19.837], [6.051, 3.497, 18.113], [7.546, 0.998, 19.354], [9.501, 2.444, 21.899], [4.256, 10.176, 23.666], [5.88, 6.019, 17.532], [4.253, 4.923, 23.655], [4.158, 9.012, 20.057], [1.367, 5.359, 14.975], [0.884, 8.991, 20.086], [4.195, 7.446, 17.793], [9.502, 4.972, 21.697], [6.0, 2.444, 21.898], [7.75, 3.559, 22.18], [2.502, 7.698, 21.902], [4.313, 6.238, 19.537], [4.254, 2.479, 18.461], [2.502, 0.974, 23.292], [7.75, 9.114, 20.023], [0.752, 7.364, 23.713], [8.178, 8.215, 15.082], [0.316, 1.317, 13.077], [7.89, 7.907, 17.673], [10.317, 5.272, 11.867], [4.384, 2.545, 16.224], [1.03, 7.151, 12.582], [9.583, 0.656, 14.651], [5.805, 8.695, 18.054], [5.576, 0.92, 17.654], [7.851, 10.203, 16.821], [1.868, 1.458, 14.855], [9.773, 4.465, 15.259], [0.758, 7.664, 18.498], [2.403, 3.484, 15.639], [10.146, 3.534, 13.613], [1.735, 8.757, 15.0], [2.641, 3.726, 18.038], [6.561, 1.295, 15.306], [3.803, 7.104, 15.892], [7.963, 10.24, 14.728], [8.15, 3.349, 16.314], [2.468, 6.952, 14.369]]}, "structure_after_r2SCAN": {"cell_angstrom": [10.5, 10.5, 29.0], "elements": "O Si Si O Si Si O O O O O O O O Si Si O Si O O Si O Si O O O O O O O O O Si Si Si Si O Si O O O O O O O O O Si Si Si O O Si O Si Si Si O O Si O Si O O O O O O O O Si O O O O Hf O Hf Hf O O Hf O O Hf O O O O O O O O O Hf O O O O Hf Hf O Hf Hf Hf O O Hf O Hf O O Hf Hf Hf O Hf O Hf Hf O Hf O O O O O O O O O O O O Hf O O Hf O O Hf Hf O O O Y Y Y O O O O O O O Zr Zr Y O O O O O Zr O Zr", "tags": "0011110101001001111010101000011110000011100111111000010001011110000010012121122121112112222211121212122112222122222112121111111221211112222112121111111111111111111111", "positions_angstrom": [[3.792, 8.636, 7.673], [7.759, 6.128, 5.94], [9.86, 1.168, 9.436], [5.117, 10.138, 12.036], [0.05, 8.671, 8.917], [1.346, 8.531, 11.642], [2.529, 9.743, 5.744], [3.927, 4.968, 9.81], [0.84, 8.974, 7.547], [9.513, 7.491, 8.761], [9.82, 1.981, 8.076], [0.315, 0.647, 6.056], [1.144, 8.345, 10.034], [5.934, 2.507, 5.65], [5.158, 8.145, 8.414], [5.334, 0.94, 15.538], [5.348, 4.532, 14.213], [3.169, 1.226, 9.057], [1.798, 4.278, 11.442], [5.305, 6.587, 8.032], [7.972, 6.676, 14.128], [7.894, 6.068, 7.551], [5.78, 3.215, 11.384], [7.062, 10.428, 5.604], [6.169, 2.949, 9.826], [6.581, 5.103, 5.492], [7.075, 1.338, 7.802], [5.059, 8.904, 5.366], [7.426, 7.683, 5.531], [4.941, 8.489, 9.976], [2.996, 8.639, 11.879], [6.64, 0.445, 10.133], [5.502, 5.581, 12.961], [0.003, 4.905, 6.079], [1.467, 10.311, 6.829], [2.9, 5.617, 5.873], [6.392, 8.9, 7.672], [5.436, 4.038, 5.957], [4.172, 3.123, 11.625], [4.43, 10.266, 14.958], [7.78, 5.688, 15.432], [0.161, 3.307, 5.926], [8.515, 2.015, 5.753], [6.254, 4.689, 11.806], [0.637, 9.863, 12.122], [10.002, 1.878, 10.793], [2.639, 2.635, 9.605], [6.514, 0.428, 11.774], [6.098, 1.532, 9.044], [7.073, 1.446, 6.183], [10.377, 5.223, 7.678], [4.625, 1.343, 8.381], [3.629, 8.592, 6.037], [9.124, 5.212, 9.976], [6.535, 8.962, 6.033], [9.963, 1.967, 6.456], [4.356, 5.309, 8.297], [6.613, 6.746, 13.274], [9.2, 5.596, 5.358], [3.071, 3.83, 10.634], [3.256, 0.095, 10.205], [4.09, 9.44, 11.005], [9.778, 10.102, 9.273], [1.372, 5.433, 5.405], [4.016, 4.548, 5.286], [2.956, 5.472, 7.498], [5.168, 4.098, 7.572], [2.117, 0.875, 7.902], [9.26, 5.966, 13.504], [3.246, 7.139, 5.465], [9.157, 5.873, 8.531], [7.7, 10.25, 12.586], [4.379, 6.977, 23.098], [8.009, 3.577, 19.417], [0.881, 9.791, 23.053], [6.057, 9.79, 18.922], [9.928, 8.734, 17.553], [0.881, 3.172, 21.563], [4.381, 8.423, 21.576], [9.944, 5.914, 17.15], [6.133, 4.586, 21.082], [2.667, 4.89, 19.005], [0.821, 5.964, 19.362], [6.416, 1.996, 12.239], [4.38, 3.171, 21.565], [0.914, 0.585, 19.214], [4.397, 3.451, 19.471], [6.132, 9.836, 21.092], [0.88, 4.537, 23.038], [7.878, 9.791, 23.053], [7.883, 4.538, 23.038], [2.631, 4.585, 21.082], [7.811, 6.027, 18.817], [9.669, 1.337, 17.642], [2.643, 9.94, 18.995], [7.878, 1.733, 23.094], [4.054, 6.152, 12.646], [7.878, 6.978, 23.097], [0.579, 3.213, 16.152], [6.129, 5.833, 22.668], [7.756, 1.55, 17.145], [4.378, 1.731, 23.096], [0.881, 8.425, 21.578], [0.983, 2.118, 17.84], [6.42, 4.189, 15.813], [2.631, 2.056, 21.281], [9.631, 7.31, 21.287], [7.88, 8.424, 21.577], [9.629, 9.837, 21.097], [6.197, 4.77, 18.986], [6.129, 7.31, 21.285], [2.63, 9.838, 21.094], [9.63, 5.832, 22.668], [9.629, 0.59, 22.677], [2.63, 5.833, 22.668], [2.594, 0.878, 17.246], [9.515, 4.936, 19.019], [0.88, 1.733, 23.093], [9.486, 10.152, 18.949], [6.13, 0.586, 22.675], [2.614, 8.773, 17.257], [2.516, 10.161, 15.42], [2.498, 6.13, 17.433], [4.325, 0.673, 19.276], [0.766, 3.447, 19.302], [6.206, 3.09, 17.619], [7.607, 0.737, 19.006], [9.629, 2.058, 21.283], [4.384, 9.789, 23.05], [5.71, 5.545, 17.052], [4.381, 4.537, 23.039], [4.298, 8.642, 19.404], [1.537, 5.289, 14.609], [1.08, 8.569, 19.481], [4.311, 7.2, 17.325], [9.631, 4.585, 21.081], [6.128, 2.058, 21.282], [7.879, 3.172, 21.564], [2.631, 7.311, 21.286], [4.417, 5.941, 19.11], [4.343, 2.136, 17.947], [2.63, 0.588, 22.676], [7.882, 8.756, 19.371], [0.88, 6.977, 23.097], [8.29, 8.083, 14.84], [0.329, 1.334, 12.899], [8.034, 7.637, 17.185], [10.379, 5.148, 11.76], [4.577, 2.396, 15.706], [1.037, 7.087, 12.32], [9.818, 0.543, 14.583], [5.968, 8.359, 17.455], [5.625, 0.617, 17.146], [7.958, 10.097, 16.618], [2.056, 1.352, 14.394], [9.86, 4.473, 15.122], [0.913, 7.34, 17.847], [2.539, 3.396, 15.131], [10.196, 3.492, 13.452], [1.794, 8.617, 14.574], [2.781, 3.426, 17.503], [6.815, 1.245, 14.996], [3.969, 7.043, 15.387], [8.207, 10.119, 14.566], [8.295, 3.305, 16.032], [2.604, 6.864, 13.917]]}, "run_times": ["melt and quench of 2 cells with the learned potential PET-MAD, 64 runs (166 atoms): 2,063 to 6,118 s each on 4 vCPUs (AMD EPYC, Intel Xeon).", "r²SCAN relaxation, 128 runs (166 atoms): 125 to 1,102 s each on 16 vCPUs (AMD EPYC, Intel Xeon).", "HSE06 single point, 4 runs (166 atoms): 423 to 1,475 s each on 16 vCPUs (AMD EPYC, Intel Xeon)."]}